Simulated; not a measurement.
{"property": "core-level binding energies and their shifts (XPS)", "surface": "bare Ir(111)", "species": "H2Se (hydrogen selenide), after a reaction on the surface. It is split into Se (bonded to the surface's Ir) and 2 × H (bonded to the surface's Ir). Within the adsorbate 2 Se–H bonds opened.", "structure_from": "r²SCAN+rVV10 in our DFT code relaxed it, after a search with a learned potential. That search was for the whole adsorbate and met this product on the way, so other products may lie lower, and the barrier to it wasn't calculated. In that functional it lies at -3.68 eV from the clean slab and the free adsorbate.", "series": ["Core levels of the products of the adsorption of the hydrides of Ge, As, Se and Br on bare Ir(111), changing the element", "Core levels of the products of the adsorption of the hydrides of group 16 on bare Ir(111), changing the element", "Core levels of the products of the adsorption of H2Se on the close-packed faces of bare metals, changing the metal"], "slab": "The slab was cut from the bulk crystal, with 4 atomic layers. The lowest 2 are held at the bulk's places. Here its cell has 64 Ir, Se and 2 H in all, on 1.02 nm², which makes 0.98 of the added species per nm².", "definition": "A binding energy is the energy that takes one electron out of that atom's core shell, with the other electrons relaxed and the nuclei held, as in the main line of an X-ray photoelectron spectrum (XPS). It counts from the Fermi level. For a shift from a gas, the clean face's work function is added. A shift is this line less the other, so that a positive one is a higher binding energy. Its initial-state part is the change in the depth of the shell's Kohn–Sham level without a hole, and its final-state part is the rest, which is negative where the hole is better screened. Satellites, multiplets and vibrations are left out.", "method": "Plane-wave PAW DFT in VASP 6.6.1, in r²SCAN, RPBE and PBEsol, all on that one structure, with a cutoff of 450 eV, real-space projectors, Gaussian smearing of 0.15 eV, a shifted 3×3 mesh, and the Coulomb kernel cut off across the vacuum. The PAW files are Ir, Se_GW and H. Each energy is the difference of two self-consistent total energies, with and without the hole (ΔSCF). The hole is spherical and has no spin, and the rest of the core is frozen. The runs have no spin. The electron goes to the Fermi level. Our own classical correction, for a charge and its mirror image with the calculated dipole, takes out the repulsion of the hole's periodic images. Charges are Bader's, from critic2, and count the hole's own. They're only a rough guide to a shift, since a hole makes its atom's basin swell, and the border between two atoms of one element moves easily. So a species' gain of Bader electrons overstates what the hole draws from the slab, most of all where its atom is bonded to the surface. A bond here is a distance within about 0.4 Å of the sum of two covalent radii.", "scale": "The calculation gives only differences, so each functional is made to match one measured line of each element, which no shift depends on: Se 3d5/2 at 53.1 eV from the Fermi level in 2H-NbSe₂ (as given by Merentsov et al., 2023); Ir 4f7/2 at 60.8 eV from the Fermi level in iridium (as given by the X-Ray Data Booklet).", "known_errors": "Our lab check was on faces of metals, clean and with atoms or small molecules. r²SCAN missed 19 measured shifts of the substrate's own top atoms by 0.07 eV on average, or 20% of their mean size (RPBE by 0.06 eV and PBEsol by 0.06 eV), and by 0.1 at most, and had the right sign in 15 of the 15 of 0.2 eV or more. It missed 34 binding energies by 0.20 eV on average, or 0.05% (RPBE by 0.26 eV and PBEsol by 0.27 eV), and by 0.7 at most. In a change of those from one species or surface to another it missed by 0.29 eV, or 23% of the changes' mean size. That met our own marks. It had no case like this one, with such a species on this sort of substrate, so these values' errors may be larger. The scale of Se is set in a metallic crystal, and carries over to other materials less well. On such scales r²SCAN's binding energies of gases were off from measurements by -0.1 to +0.1 eV for Sn, -1.2 to -0.3 eV for Ti, -1.1 to -0.3 eV for Cr, +0.3 to +0.4 eV for Fe and +0.2 to +0.9 eV for Co (at most 0.3%), and no other element was tested. A distance between such a line and another element's has that error too, and shifts between like compounds should be surer. On the molecules by which we chose the PAW files, r²SCAN's shifts differed on average from those of all-electron PySCF, whose whole core relaxes, by 0.03 eV for Se (2%; 2 molecules; 0.03 eV in the final-state part alone). No all-electron calculation has tested the frozen core of Ir. In tests on Al, Cu or Ru, a line moved by 0.02 eV on average and 0.07 at most with the holes twice as far apart, at the same coverage (6 holes, in PBEsol); by 0.01 eV on average and 0.02 at most with a finer k-mesh (6 holes, in PBEsol); by 0.04 eV on average and 0.14 at most with a cutoff of 600 eV and exact projectors (6 holes, in r²SCAN). At the top of a tall species the holes' distance moved one by 0.11 eV. No thicker slab of a metal was tested. No shift of a surface species from a free molecule was checked against measurements, and such a one also has the error of the face's vacuum level. The lines are for this coverage, and include the field of the species in the other cells. In three PBEsol tests outside metals, a quarter of the coverage moved a line by 0.14 to 0.37 eV, or 14 to 27% of the species' change to the vacuum level. A line also depends on its structure: bonds 0.02 Å shorter moved one molecule's Hf 4f by 0.22 eV.", "substrate": {"about": "Its own lines are of a hole in a supercell of 64 atoms of the bulk crystal, at the slab's calculated lattice. The scales' crystals have lattices of their own, so even a pure metal's line can differ a little from the one that sets its scale.", "binding_energy_eV": {"Ir 4f7/2": {"r²SCAN": 60.81, "RPBE": 60.81, "PBEsol": 60.81}}, "clean_face's_work_function_eV": {"r²SCAN": 5.56, "RPBE": 5.35, "PBEsol": 5.64}, "work_function_with_the_species_in_r²SCAN_eV": 5.24}, "lines": [{"line": "Se 3d5/2", "atom": "Se1", "which_is": "Se, bonded to 3 Ir of the surface", "atoms_like_it_with_itself": 1, "bond_lengths_ang": {"surface Ir": [2.41, 2.43, 2.45]}, "height_over_the_clean_face's_outermost_heavy_atom_ang": 1.9, "binding_energy_eV": {"r²SCAN": 54.39, "RPBE": 54.33, "PBEsol": 54.31}, "shifts": [{"from": "free H2Se's Se bonded to 2 H", "eV": {"r²SCAN": -2.52, "RPBE": -2.59, "PBEsol": -2.26}, "initial-state_part_in_r²SCAN_eV": 1.82, "final-state_part_in_r²SCAN_eV": -4.34}], "in_r²SCAN": {"bader_charge_without_and_with_the_hole_e": [-0.02, -0.12], "species'_gain_of_bader_electrons_with_the_hole": 1.1, "correction_for_the_hole's_images_already_included_eV": 0.0}}, {"line": "Ir 4f7/2", "atom": "Ir2", "which_is": "surface Ir bonded to H and 9 Ir, and to Se of the species", "atoms_like_it_with_itself": 1, "bond_lengths_ang": {"H": [1.88], "Ir": "2.69 to 2.82", "species Se": [2.45]}, "height_over_the_clean_face's_outermost_heavy_atom_ang": 0.1, "binding_energy_eV": {"r²SCAN": 60.55, "RPBE": 60.55, "PBEsol": 60.55}, "shifts": [{"from": "the substrate's own line", "eV": {"r²SCAN": -0.26, "RPBE": -0.25, "PBEsol": -0.25}, "initial-state_part_in_r²SCAN_eV": -0.33, "final-state_part_in_r²SCAN_eV": 0.07}], "in_r²SCAN": {"bader_charge_without_and_with_the_hole_e": [0.0, -0.15], "correction_for_the_hole's_images_already_included_eV": 0.0}}, {"line": "Ir 4f7/2", "atom": "Ir3", "which_is": "surface Ir bonded to H and 9 Ir", "atoms_like_it_with_itself": 5, "bond_lengths_ang": {"H": [1.87], "Ir": "2.67 to 2.77"}, "height_over_the_clean_face's_outermost_heavy_atom_ang": 0.0, "binding_energy_eV": {"r²SCAN": 60.35, "RPBE": 60.36, "PBEsol": 60.37}, "shifts": [{"from": "the substrate's own line", "eV": {"r²SCAN": -0.45, "RPBE": -0.44, "PBEsol": -0.44}, "initial-state_part_in_r²SCAN_eV": -0.45, "final-state_part_in_r²SCAN_eV": 0.0}], "in_r²SCAN": {"bader_charge_without_and_with_the_hole_e": [-0.03, -0.18], "range_of_the_like_atoms'_initial-state_shifts_from_this_one_eV": [-0.08, 0.02], "correction_for_the_hole's_images_already_included_eV": 0.0}}, {"line": "Ir 4f7/2", "atom": "Ir4", "which_is": "surface Ir bonded to 9 Ir, and to Se of the species", "atoms_like_it_with_itself": 2, "bond_lengths_ang": {"Ir": "2.66 to 2.79", "species Se": [2.43]}, "height_over_the_clean_face's_outermost_heavy_atom_ang": 0.1, "binding_energy_eV": {"r²SCAN": 60.52, "RPBE": 60.52, "PBEsol": 60.53}, "shifts": [{"from": "the substrate's own line", "eV": {"r²SCAN": -0.29, "RPBE": -0.28, "PBEsol": -0.28}, "initial-state_part_in_r²SCAN_eV": -0.34, "final-state_part_in_r²SCAN_eV": 0.05}], "in_r²SCAN": {"bader_charge_without_and_with_the_hole_e": [-0.04, -0.19], "correction_for_the_hole's_images_already_included_eV": 0.0}}], "agreement_of_the_functionals": {"shifts_whose_sign_they_agree_on": 4, "shifts_whose_sign_they_disagree_on": 0, "their_mean_span": "0.09 eV, or 10% of the shifts' mean size"}, "clean_face's_top_atoms'_binding_energies_in_r²SCAN_eV": ["Ir bonded to 9 Ir, 0.0 Å deep: 60.34", "Ir bonded to 12 Ir, 2.2 Å deep: 60.96"], "structure": {"about": "In Å, with z along the outward normal. The atoms with lines are numbered, and the rest of the species and the slab's nearest atoms follow.", "cell_ang": [[10.844, 0.0, 0.0], [-5.422, 9.391, 0.0], [0.0, 0.0, 19.0]], "atoms": ["Se1 0.00 0.00 0.00", "Ir2 -0.01 -1.66 -1.80", "Ir3 5.40 3.08 -1.87", "Ir4 1.42 0.74 -1.83", "H 6.78 2.28 -0.88", "H 1.39 -2.50 -0.87", "Ir -1.36 0.73 -1.84", "Ir 4.08 0.70 -1.90", "Ir 4.10 3.84 -4.07", "Ir 2.73 3.06 -1.91", "Ir 4.07 5.40 -1.90", "Ir 6.80 5.38 -1.88", "Ir 2.73 1.48 -4.07", "Ir 5.45 1.49 -4.07", "Ir 6.80 3.84 -4.07", "Ir -2.73 -1.66 -1.90", "Ir 0.03 1.48 -4.06", "Ir 0.03 -3.19 -4.05", "Ir -1.32 -0.85 -4.06", "Ir 1.38 -0.86 -4.05", "Ir 0.02 3.10 -1.90", "Ir 2.81 -1.65 -1.87", "Ir 6.79 0.68 -1.88", "Ir 8.18 3.08 -1.88"]}, "run_times": ["the ground state of a slab in VASP, in PBEsol and then RPBE and then r²SCAN (67 atoms): 1,127 s on 16 vCPUs (Intel Xeon).", "a core hole of a slab in VASP, in PBEsol and then RPBE and then r²SCAN, 4 runs (67 atoms): 962 to 2,297 s each on 16 vCPUs (AMD EPYC, Intel Xeon)."]}